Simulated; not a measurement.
{"step": "O2* → 2 O*", "face": "Pt(111)", "about": "Part of a network of reactions for the thermal atomic layer deposition of Pt on itself. The slab was cut from the crystal at rev-vdW-DF2's lattice (a = 3.954 Å), and is 6.8 Å thick, with its lowest 50% of atoms held. In rev-vdW-DF2's tests of this slab with Cl, CO and an adatom, a finer k-mesh than the energies' moved an energy of adsorption by up to 0.02 eV (1.5%), a wider cell (where the site was the same) by 0.03 eV (1.7%), and more held layers by 0.04 eV (2.7%), where the percentages are of those energies' mean size.", "method": "Plane-wave PAW DFT in our DFT code. rev-vdW-DF2 made the structures and vibrations, from starts that learned potentials proposed, and r²SCAN+rVV10, optB88-vdW and RPBE are single points on those structures. optB88-vdW is close kin to rev-vdW-DF2, so their agreement shows little, and RPBE has no dispersion, so it binds large fragments too weakly. A star marks what is adsorbed. Each fragment is alone in its cell on a clean face, where a film that grows is crowded and rough. Energies are electronic, with no zero-point energy unless they say so. The slab is Pt76, with its lowest 38 atoms held, in a cell of 1.29 nm² by 22.5 Å, with a dipole correction. Its k-mesh is 2×2 shifted for structures and 3×3 shifted for energies, which are extrapolated from a Gaussian smearing of 0.2 eV. Each energy had a search for lower electronic states. rev-vdW-DF2's also tested for a magnet, and the other methods have spin only where it found one. Wavenumbers are with the slab held still, so by the reduced mass the stretch of a bond to one of its atoms is too low, by up to about half where that atom is much the lighter. Reactants and products are each at their lowest found, and apart, from runs that aren't among those timed here. For a metal complex that any cycle doses, a whole silane, H2, O2, O3 and N2O, that is only among the forms in which it lands from the gas. Free molecules and solids were relaxed in rev-vdW-DF2 too, in cells and meshes of their own, and each method has one cutoff for them and the slab. Atoms count as bonded within 1.22 times the sum of their covalent radii plus 0.1 Å, and hollows of different stacking aren't told apart.", "search": "The learned potential PET-MAD began 18 scans and 40 guesses with the bonds half made, and refined the lowest, which it also tried at 24 other places. Another learned potential climbed from 32 copies of the lowest tops. DFT tried 1 of the lowest paths, and a lower one may exist. Moves between sites and conformers are taken to be faster than the step. One calculator jumped between all these structures, which is the likely cause of any warning on its trajectory's energy.", "known_errors": ["Against 15 barriers of small molecules on Ru, Rh, Ir and NiAl, derived from measurements (three are those of functionals that match molecular beams, one of them RPBE), the mean absolute error was 0.41 eV (46% of the mean size) in rev-vdW-DF2, 0.50 (55%) in r²SCAN+rVV10, 0.35 (39%) in optB88-vdW and 0.16 (18%) in RPBE. On average rev-vdW-DF2 put the 7 from the gas 0.56 eV (77%) too low, the 5 splittings on the surface 0.29 eV (31%) too low and the 3 recombinations 0.28 eV (22%) too high. In rev-vdW-DF2, 29 differences between them of over 0.2 eV (0.87 on average) were 58% off, and 86% had the right sign. So rev-vdW-DF2 missed our pass mark (0.2 eV and 25%, with differences under 50% off and 85% right in sign). RPBE met it. Trends between faces are barely tested. No measured case had a halogen, a precursor or a large ligand, or was on Mo or a silicide.", "A random 162 steps were searched again on PET-MAD alone, about three times as hard and from another seed. In rev-vdW-DF2 its top was over 0.1 eV lower (about 14% of a typical barrier) in 24, and that much higher in 11. Only 10 of the lower ones were converged saddles that lead to the products, and those were at most 0.5 eV lower.", "As a test of the program alone, VASP made r²SCAN+rVV10 single points on the same structures for 1099 steps of smaller fragments without spin. Its barriers differed from our DFT code's by a mean 0.004 eV (0.6% of their mean size), and by at most 0.03."], "outcome": "The top is a saddle that was converged on DFT's forces, with a negative curvature along its mode. DFT relaxations from its two sides gave the structures before and after it. Those could stop at 0.05 eV/Å, so either may be a shelf and no true minimum.", "top_above_the_reactants_eV": {"rev-vdW-DF2": 0.33, "r²SCAN+rVV10": 0.36, "optB88-vdW": 0.32, "RPBE": 0.35, "range": "0.04 eV, 12% of their mean size (0.04 eV without RPBE)"}, "top_above_the_free_molecule_eV": {"rev-vdW-DF2": -0.53, "r²SCAN+rVV10": -0.58, "optB88-vdW": -0.52, "RPBE": 0.33, "range": "0.91 eV, 186% of their mean size (0.06 eV without RPBE)", "signs": "differ, but only by RPBE's"}, "reaction_energy_eV": {"rev-vdW-DF2": -1.83, "r²SCAN+rVV10": -2.08, "optB88-vdW": -1.83, "RPBE": -1.62, "range": "0.46 eV, 25% of their mean size (0.25 eV without RPBE)", "signs": "agree"}, "rates": {"about": "By transition-state theory, at kT/h over the highest in free energy of the top and the two sides, with no tunnelling, diffusion or count of equivalent paths. Where two fragments meet, a constant is per site, and is to be multiplied by both coverages. The adsorbate's atoms vibrate harmonically on a rigid slab, with imaginary modes and those under 50 cm⁻¹ raised to that, which understates the entropy of what is loosely bound.", "°C": [200, 300, 400], "forward": {"rev-vdW-DF2_zero_point_change_to_the_top_eV": -0.03, "rev-vdW-DF2_prefactor_over_the_top_at_300_°C_per_s": "1.2e+13", "log10_rate_constant_per_s": {"rev-vdW-DF2": [9.8, 10.4, 10.8], "r²SCAN+rVV10": [9.6, 10.2, 10.7], "optB88-vdW": [9.9, 10.5, 10.9], "RPBE": [9.6, 10.3, 10.7], "range": [0.3, 0.3, 0.2], "range_without_RPBE": [0.3, 0.3, 0.2]}}, "backward": {"rev-vdW-DF2_zero_point_change_to_the_top_eV": -0.03, "rev-vdW-DF2_prefactor_over_the_top_at_300_°C_per_s": "2.4e+13", "log10_rate_constant_per_s": {"rev-vdW-DF2": [-9.4, -5.4, -2.5], "r²SCAN+rVV10": [-12.3, -7.8, -4.6], "optB88-vdW": [-9.2, -5.2, -2.4], "RPBE": [-7.3, -3.7, -1.1], "range": [5.0, 4.1, 3.5], "range_without_RPBE": [3.1, 2.6, 2.2]}}, "from_the_gas": {"about": "Of an ideal gas that is trapped at every collision, and then either leaves or takes this step, on 15 sites a nm².", "collisions_per_site_and_s_at_10_Pa": [14000.0, 13000.0, 12000.0], "log10_chance_per_collision": {"rev-vdW-DF2": [0.0, -0.1, -0.2], "r²SCAN+rVV10": [0.0, 0.0, -0.1], "optB88-vdW": [0.0, -0.1, -0.2], "RPBE": [-7.5, -6.7, -6.2], "range": [7.5, 6.7, 6.1], "range_without_RPBE": [0.0, 0.1, 0.1]}}}, "in_rev-vdW-DF2": {"apart": {"O2*": "O to 2 Pt; O to 1 Pt", "O*": "O to 3 Pt"}, "along_the_path": {"before": {"eV_against_the_top_on_the_structures_mesh": -0.33, "parting_O1–O2_Å": 1.4, "bonded": "O to 2 Pt; O to 1 Pt"}, "top": {"eV_against_the_top_on_the_structures_mesh": 0.0, "parting_O1–O2_Å": 2.05, "bonded": "O to 2 Pt; O to 1 Pt"}, "after": {"eV_against_the_top_on_the_structures_mesh": -1.69, "parting_O1–O2_Å": 4.26, "bonded": "O to 3 Pt (×2)"}}, "at_the_top": {"bonds_to_the_slab_Å": {"O1–Pt(s)": [1.98, 1.98], "O2–Pt(s)": [1.82]}, "bader_charge_e": -1.01, "bader_charges_e": {"O1": -0.55, "O2": -0.46}, "work_function_eV": {"clean": 5.95, "with_it": 6.18}, "d_band_centre_of_the_bonded_atoms_when_clean_eV": -2.18, "moment_of_the_cell_μB": 0.47, "largest_move_of_a_slab_atom_Å": 0.25, "wavenumbers_cm-1": "40i 94 218 366 465 646", "structure_Å": "O1 0.00 0.00 1.42; O2 -0.79 -1.86 1.82; Pt(s) -1.28 0.70 0.08; Pt(s) 1.39 -0.45 0.08; Pt(s) -1.04 -2.44 0.11"}}, "doubts": ["Some of these results are doubtful; see the notes after them."], "notes_on_the_results": {"doubts": ["The top has a moment in r²SCAN+rVV10 that differs from rev-vdW-DF2's by over 2 μB, so that energy may include the slab's own magnetism."]}, "run_times": ["a search for a fragment's poses with the learned potential PET-MAD (78 atoms): 254 s on 16 vCPUs (AMD EPYC).", "a search for a step's saddles with the learned potential PET-MAD (78 atoms): 1,044 s on 16 vCPUs (AMD EPYC).", "rev-vdW-DF2 search for a saddle and its ends in our DFT code, with the learned potential PET-MAD choosing the steps (78 atoms): 1,302 s on 16 vCPUs (Intel Xeon).", "rev-vdW-DF2 relaxation of a slab in our DFT code (76 atoms): 85 s on 16 vCPUs (Intel Xeon).", "rev-vdW-DF2 single point on a slab in our DFT code, with a search for lower electronic states, 3 runs (76 to 78 atoms): 46 to 2,469 s each on 16 vCPUs (AMD EPYC, Intel Xeon).", "r²SCAN+rVV10 single point on a slab in our DFT code, with a search for lower electronic states, 2 runs (76 to 78 atoms): 208 to 1,158 s each on 16 vCPUs (AMD EPYC).", "optB88-vdW single point on a slab in our DFT code, with a search for lower electronic states, 2 runs (76 to 78 atoms): 71 to 921 s each on 16 vCPUs (AMD EPYC, Intel Xeon).", "RPBE single point on a slab in our DFT code, with a search for lower electronic states, 2 runs (76 to 78 atoms): 78 to 625 s each on 16 vCPUs (AMD EPYC).", "searches for saddles and their ends with a learned potential, and not DFT (78 atoms): 8 s on one shared H100.", "rev-vdW-DF2 force constants of an adsorbate by finite differences in our DFT code (78 atoms): 233 s on 16 vCPUs (AMD EPYC)."]}